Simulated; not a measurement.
{"formula": "La2Mn3RhP4", "space_group": "P-4m2", "property": "orbital make-up of the electronic states", "method": {"name": "r²SCAN, with Löwdin's projections of the states", "program": "our DFT code", "known_error": "In our tests on 61 crystals, our DFT code and VASP agreed within 0.05 eV on a centre and 1 point on a share nine times in ten, but another choice of orbitals often changes a share by 10 to 60% of itself, and typically moves a centre by 0.1 eV, or by 0.3 for an early metal's d and 0.7 for a metal's p."}, "notes": ["Our DFT code projects the states on free atoms' orbitals, made orthogonal by Löwdin's method, and our own script averages over energy, so counts and shares are approximate.", "A shell's centre is the mean energy of the middle 80% of its filled states, over all its element's atoms, and its marks are the means around their 10% and 90% points. Its count includes its share of the bonds, so a formally empty shell has one too.", "Energies are from the Fermi level, and states are counted down to −12 eV, or −17 for La 5d and P 3p. A shell may have gaps between its marks, so its centre is a mean and needn't be a level. Weight in a distant band can pull a mark far out, and the centre too.", "Densities of states are of both spins, and are converged to about 5%, except beside narrow peaks and in dips. Those at the Fermi level are averaged over about 0.1 eV, so beside a steep edge they take in its tail.", "The rest of the states lies in shells that aren't named, such as most elements' outer s, or in no orbital, as between the atoms. Most metals' empty p shells aren't projected on, so their neighbours' counts and shares take in part of that weight.", "The d shell of La is wide enough to take in part of the neighbours' states, so its weight in the filled states and at the Fermi level can be too high.", "The f shell of La is empty in the free atom, so its count is mixed in from other states, and its weight in the filled states and at the Fermi level depends much on the projection.", "The remaining notes are on the crystal's structure and ground state.", "r²SCAN can give a metal moments that are too large, or that the real one lacks, and can choose the wrong order."], "caution": "The crystal's structure or ground state is in some doubt; see the notes after the results.", "values": {"filled_shells": {"La 5d": {"electrons_per_atom": 2.2, "centre_eV": null, "lower_mark_eV": null, "upper_mark_eV": -0.4}, "La 4f": {"electrons_per_atom": 0.2, "centre_eV": -2.17, "lower_mark_eV": -5.8, "upper_mark_eV": -0.3}, "Mn 3d": {"electrons_per_atom": 5.6, "centre_eV": -3.38, "lower_mark_eV": -5.2, "upper_mark_eV": -1.3}, "Rh 4d": {"electrons_per_atom": 8.4, "centre_eV": -3.28, "lower_mark_eV": -5.6, "upper_mark_eV": -1.0}, "P 3p": {"electrons_per_atom": 3.9, "centre_eV": -4.07, "lower_mark_eV": -5.9, "upper_mark_eV": -1.3}}, "states_at_the_fermi_level_per_eV_per_atom": 0.48, "mean_states_per_eV_per_atom_in_ranges_from_the_fermi_level": {"−1.5 to 0 eV": 0.47, "−0.3 to 0 eV": 0.46, "0 to 0.3 eV": 0.67, "0 to 1.5 eV": 0.8}, "shares_at_the_fermi_level_percent": {"Mn 3d": 27, "La 5d": 24, "P 3p": 20, "Rh 4d": 18, "La 4f": 4, "the rest": 7}, "states_at_the_fermi_level_per_eV_per_atom_of_its_element": {"La 5d": 0.58, "La 4f": 0.1, "Mn 3d": 0.43, "Rh 4d": 0.84, "P 3p": 0.24}}, "structure": {"cell": {"a": 3.942, "c": 11.756}, "sites": [["La", "2g", 0, 0.5, 0.2591], ["Mn", "1a", 0, 0, 0], ["Mn", "1b", 0.5, 0.5, 0], ["Mn", "1c", 0.5, 0.5, 0.5], ["Rh", "1d", 0, 0, 0.5], ["P", "2g", 0, 0.5, 0.6156], ["P", "2g", 0, 0.5, 0.8832]], "relaxed_in": "r²SCAN", "starting_structure": "a calculated one, made by putting other elements into a structure from the Materials Project or the Crystallography Open Database and relaxing it with the learned potential PET-OMat"}, "ground_state": {"method": "r²SCAN", "program": "our DFT code", "energy_above_hull_meV_per_atom": 52, "magnetic_order": "ferrimagnetic", "kind_of_order_is_decided_in_this_method": false}, "notes_on_the_results": {"notes": ["Part of La 5d lies far down, among the s bands, which pull its lower mark down to −9.0 eV, and can pull its centre too, which comes out at −3.06 eV, so neither is given as a value.", "Within 1.5 eV of the Fermi level the density of states, per eV and atom and averaged over about 0.1 eV, is highest (1.12) at +1.20 eV. Within 1.5 eV of the Fermi level it is lowest (0.39) at −0.90 eV.", "The remaining notes are on the crystal's structure and ground state.", "The magnetic order is undecided, since the lowest states are too close to rank with confidence."]}, "run_times": {"this_property": ["Our DFT code, r²SCAN single point with density of states (10 atoms, 243 k-points, 1,734-point k-mesh for the density of states, spin-polarised): 57 s on 16 vCPUs (AMD EPYC)."]}}